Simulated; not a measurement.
{"formula": "Ti2NiRu", "space_group": "P4/mmm", "property": "magnetic ground state among collinear orders", "method": {"name": "r²SCAN", "program": "dft", "known_error": "On metals of V to Ni other than oxides and halides in our tests, it told rightly whether a magnet has a net moment or is an antiferromagnet in 82 of 96, made strong magnets' net moments 14% too large on average, and gave moments to 13 of 22 that have no magnetic order. Its competing phases and elements may have used any of our builds. Put on one zero, their energies agreed within 0.13 meV per atom in nine of ten, but about one magnetic run in fifty ended in another state."}, "notes": ["The moments are spins alone, and a site's is that within a sphere whose radius is about 0.4 of its atom's shortest bond.", "Plain r²SCAN's moments in the antiferromagnetic metals that we tested were about right where the measured ones are large, but 1 to 2 μB too high where those are about 2 μB or less. Plain r²SCAN also gives moments, small or large, to many metals that have no magnetic order."], "caution": "Some of these results are doubtful; see the notes after them.", "values": {"magnetic_order": "antiferromagnetic", "kind_of_order_is_decided_in_this_method": true, "net_moment_μB_per_formula_unit": 0.0, "site_moments_μB": {"Ni": [0.65, -0.65]}, "list_of_orders": [{"order": "the ground state's order (spins opposed in all of the Ni–Ni pairs at 3.07 Å)", "energy_meV_per_magnetic_atom": -39}, {"order": "spins opposed in half of the Ni–Ni pairs at 3.07 Å and half of the Ti–Ti pairs at 4.26 Å", "energy_meV_per_magnetic_atom": -27}, {"order": "spins opposed in none of the Ni–Ni pairs at 3.07 Å and half of the Ti–Ti pairs at 4.26 Å (0.2 μB on only half of the Ti)", "energy_meV_per_magnetic_atom": -23}, {"order": "parallel spins (0.1 μB on Ni)", "energy_meV_per_magnetic_atom": 0}]}, "structure": {"cell": {"a": 4.268, "c": 3.07}, "sites": [["Ti", "2e", 0, 0.5, 0.5], ["Ni", "1a", 0, 0, 0], ["Ru", "1c", 0.5, 0.5, 0]], "relaxed_in": "r²SCAN", "starting_structure": "a calculated one from the Alexandria database"}, "ground_state": {"method": "r²SCAN", "program": "dft", "energy_above_hull_meV_per_atom": 54}, "notes_on_the_results": {"notes": ["By their coarse meshes of k-points, the list's energies can be several meV off.", "Spins are opposed in all of the Ni–Ni pairs at 3.07 Å and in half at 4.27 Å. The spins form alternating (101) layers, 2.5 Å apart. Only some starts reach its moments, and DFT often gives such a metal moments that the real one lacks, so this one's may not be real.", "This is the lowest state found from nine collinear starts. The list's distances and energies, per Ni, are from rougher runs with fewer k-points, on the structure relaxed from parallel spins. With the two compared states relaxed and with the full k-points, this state lies 39 meV per Ni below the state without moments."]}}